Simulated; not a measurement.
{"formula": "AgZnIn2", "space_group": "Amm2", "property": "orbital make-up of the electronic states", "method": {"name": "r²SCAN, with Löwdin's projections of the states", "program": "our DFT code", "known_error": "In our tests on 61 crystals, our DFT code and VASP agreed within 0.05 eV on a centre and 1 point on a share nine times in ten, but another choice of orbitals often changes a share by 10 to 60% of itself, and typically moves a centre by 0.1 eV, or by 0.3 for an early metal's d and 0.7 for a metal's p."}, "notes": ["Our DFT code projects the states on free atoms' orbitals, made orthogonal by Löwdin's method, and our own script averages over energy, so counts and shares are approximate.", "A shell's centre is the mean energy of the middle 80% of its filled states, over all its element's atoms, and its marks are the means around their 10% and 90% points. Its count includes its share of the bonds, so a formally empty shell has one too.", "In our tests against measurement (in arXiv:1505.05245 and arXiv:2007.11150), r²SCAN put the d states of Zn and Cd 1.6 to 3.2 eV too high.", "Energies are from the Fermi level, and states are counted down to −12 eV, or −17 for Zn 3d, In 5s and In 5p. A shell may have gaps between its marks, so its centre is a mean and needn't be a level. Weight in a distant band can pull a mark far out, and the centre too.", "Densities of states are of both spins, and are converged to about 5%, except beside narrow peaks and in dips. Those at the Fermi level are averaged over about 0.1 eV, so beside a steep edge they take in its tail.", "The rest of the states lies in shells that aren't named, such as most elements' outer s, or in no orbital, as between the atoms. Most metals' empty p shells aren't projected on, so their neighbours' counts and shares take in part of that weight.", "These states are calculated without spin–orbit coupling, which would split In 5p."], "structure": {"cell": {"a": 4.367, "b": 3.758, "c": 10.162}, "sites": [["Ag", "2a", 0, 0, 0], ["Zn", "2b", 0.5, 0, 0.153], ["In", "2a", 0, 0, 0.7233], ["In", "2b", 0.5, 0, 0.4244]], "relaxed_in": "r²SCAN", "starting_structure": "a calculated one from the Alexandria database"}, "values": {"filled_shells": {"Ag 4d": {"electrons_per_atom": 9.8, "centre_eV": -5.52, "lower_mark_eV": -6.3, "upper_mark_eV": -4.5}, "Zn 3d": {"electrons_per_atom": 10.0, "centre_eV": -7.82, "lower_mark_eV": -8.0, "upper_mark_eV": -7.5}, "In 5s": {"electrons_per_atom": 1.5, "centre_eV": -5.07, "lower_mark_eV": -8.5, "upper_mark_eV": -1.2}, "In 5p": {"electrons_per_atom": 2.2, "centre_eV": -3.4, "lower_mark_eV": -7.6, "upper_mark_eV": -0.6}}, "states_at_the_fermi_level_per_eV_per_atom": 0.3, "mean_states_per_eV_per_atom_in_ranges_from_the_fermi_level": {"−1.5 to 0 eV": 0.35, "−0.3 to 0 eV": 0.3, "0 to 0.3 eV": 0.31, "0 to 1.5 eV": 0.35}, "shares_at_the_fermi_level_percent": {"In 5p": 60, "In 5s": 17, "Ag 4d": 4, "Zn 3d": 1, "the rest": 19}, "states_at_the_fermi_level_per_eV_per_atom_of_its_element": {"Ag 4d": 0.044, "Zn 3d": 0.007, "In 5s": 0.11, "In 5p": 0.36}}, "ground_state": {"method": "r²SCAN", "program": "our DFT code", "energy_above_hull_meV_per_atom": 65, "magnetic_order": "none"}, "notes_on_the_results": {"notes": ["Within 1.5 eV of the Fermi level the density of states, per eV and atom and averaged over about 0.1 eV, is highest (0.39) at +1.15 eV. Within 1.5 eV of the Fermi level it is lowest (0.30) at −0.10 eV."]}, "run_times": {"this_property": ["Our DFT code, r²SCAN single point with density of states (4 atoms, 800 k-points, 5,415-point k-mesh for the density of states): 26 s on 16 vCPUs (AMD EPYC)."]}}